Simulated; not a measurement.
{"formula": "Ag3BiSe3", "space_group": "R-3", "property": "electric field gradients and quadrupole couplings", "method": {"name": "r²SCAN+rVV10", "program": "dft", "known_error": "In our tests on 74 crystals, 83 quadrupole couplings of various elements lay typically 10% from the measured ones, and within 25% four times in five, though small ones can be far off."}, "notes": ["The gradients are for atoms at rest. Vzz is the tensor's principal value of largest size. A coupling is the size of eQVzz/h, for the isotope's tabulated quadrupole moment Q (Stone, IAEA, INDC(NDS)-0833, 2021, and for Bi arXiv:2503.19488). The gradients are calculated with harder PAW data than usual, which can change the gradients at elements other than Bi by about a tenth.", "Spin–orbit coupling is left out, which can move the gradients at and beside Bi. In our tests it moved some heavy elements' by next to nothing, and Bi's in Bi₂Se₃ by over half.", "The remaining notes are on the crystal's structure and ground state.", "r²SCAN+rVV10 puts Cu's and Ag's filled d levels too high, so such a compound's gap is typically 0.6 to 1.1 eV too narrow, and can close.", "With spin–orbit coupling a gap in r²SCAN+rVV10 is usually too narrow, so it needn't be nearer the real one than the gap without."], "caution": "Some of these results are doubtful; see the notes after them.", "structure": {"cell": {"a": 7.379, "c": 21.34}, "sites": [["Ag", "18f", 0.0136, 0.3681, 0.3679], ["Bi", "6c", 0, 0, 0.1676], ["Se", "18f", -0.0119, 0.333, 0.9066]], "relaxed_in": "r²SCAN+rVV10", "starting_structure": "a calculated one from the Alexandria database"}, "values": {"sites": {"Ag": {"Vzz_1e21_V_per_m2": -5.6, "asymmetry": 0.9}, "Bi": {"Vzz_1e21_V_per_m2": 3.94, "asymmetry": 0.0, "Vzz_axis": "along c", "isotope": "209Bi", "quadrupole_coupling_size_MHz": 40.2, "highest_NQR_line_MHz": 6.71}, "Se": {"Vzz_1e21_V_per_m2": -7.95, "asymmetry": 0.22}}}, "ground_state": {"method": "r²SCAN+rVV10", "program": "dft", "energy_above_hull_meV_per_atom": 55, "magnetic_order": "none"}, "notes_on_the_results": {"notes": ["By Löwdin's projections, Bi's p orbital along the axis of Vzz holds 0.78 electrons, and the two across it 0.76 each on average. These counts move charge from anions to cations, so they compare only between sites with like neighbours, and to about 0.03 electron. In our tests an imbalance of under 0.2 electron followed the gradient poorly.", "Where the asymmetry is near 1, Vzz's sign and axis say little.", "The remaining notes are on the crystal's structure and ground state.", "Another structure of this formula, one built by analogy in space group R3c, lies 9 meV per atom below the crystal."]}, "run_times": {"this_property": ["r²SCAN+rVV10 single point with electric field gradients (14 atoms, 5×5×5 k-mesh, 800 eV cutoff): 33 s on 16 vCPUs (AMD EPYC).", "r²SCAN+rVV10 single point (14 atoms, 5×5×5 k-mesh): 17 s on 16 vCPUs (AMD EPYC).", "Together these used 13 vCPU-minutes."]}}